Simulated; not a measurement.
{"formula": "Ba3Ge5", "space_group": "Cmcm", "property": "surface energy and work function", "of": {"face": "(0 0 1)", "termination": "half a plane of Ba, with Ge at 0.76 Å beneath it as cut"}, "method": {"name": "r²SCAN on a slab", "program": "dft"}, "notes": ["The cut leaves half of one plane on each side, and a face that ends in a whole plane can have very different values.", "The cut breaks 26.7 Ba–Ge (3.38 to 3.60 Å) bonds per nm², for the two new faces together.", "The slab is bare and stoichiometric. A learned potential (PET-OMat) chose its cut and starting positions, from which r²SCAN relaxed it."], "caution": "Some of these results are doubtful; see the notes after them.", "values": {"surface_energy_J_per_m2": null, "work_function_eV": null}, "structure": {"cell": {"a": 10.362, "b": 8.686, "c": 10.388}, "sites": [["Ba", "4c", 0, 0.1544, 0.25], ["Ba", "8e", 0.2892, 0, 0], ["Ge", "4c", 0, 0.5716, 0.25], ["Ge", "8f", 0, 0.2045, 0.5732], ["Ge", "8g", 0.1785, 0.7843, 0.25]], "relaxed_in": "r²SCAN", "starting_structure": "a calculated one from the Materials Project", "slab": {"atoms": 32, "thickness_A": 10.4, "surface_cell": {"a": 8.69, "b": 10.36, "gamma": 90.0}}}, "ground_state": {"method": "r²SCAN", "program": "dft", "energy_above_hull_meV_per_atom": 13, "magnetic_order": "none"}, "notes_on_the_results": {"notes": ["More than 3.5 Å below the face, neighbouring atoms move 0.7 Å against each other as the slab relaxes, so it may no longer be a piece of this crystal. So its figures are unreliable, and none is given as a value."], "on_the_method": {"known_error": "None applies, since it gives no value."}}, "run_times": {"this_property": ["The learned potential PET-OMat, first guess at the structure, which DFT may not use (16 atoms): 10 s on 4 vCPUs (Intel Xeon).", "The learned potential PET-OMat, screening and relaxations of candidate slabs, 3 runs (at most 112 atoms): from 32 s (1 face) to 2.9 min (13 faces) on 16 vCPUs, summing to 4.4 min.", "r²SCAN relaxation in a fixed cell, 5 runs (cell with vacuum): from 36 s (16 atoms, 36 k-points, 5 steps) to 67 s (32 atoms, 24 k-points, 6 steps) on 16 vCPUs (AMD EPYC), summing to 4.7 min.", "r²SCAN single point, 9 runs: from 19 s (16 atoms, 448 k-points) to 66 s (16 atoms, 480 k-points) on 16 vCPUs (AMD EPYC), summing to 7.0 min.", "Together these used 4.3 vCPU-hours.", "These runs were for 5 cuts of its faces together."]}}